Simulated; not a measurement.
{"formula": "Ca3Hf2ZrP6", "space_group": "C2/m", "property": "electric field gradients and quadrupole couplings", "method": {"name": "r²SCAN", "program": "dft", "known_error": "In our tests on 74 crystals, 83 quadrupole couplings of various elements lay typically 10% from the measured ones, and within 25% four times in five, though small ones can be far off."}, "notes": ["The gradients are for atoms at rest. Vzz is the tensor's principal value of largest size. A coupling is the size of eQVzz/h, for the isotope's tabulated quadrupole moment Q (Stone, IAEA, INDC(NDS)-0833, 2021). A site's number counts its element's sites in the structure's order.", "Spin–orbit coupling is left out, which can move the gradients at and beside Hf. In our tests it moved some heavy elements' by next to nothing, and Bi's in Bi₂Se₃ by over half."], "caution": "Some of these results are doubtful; see the notes after them.", "structure": {"cell": {"a": 6.655, "b": 11.525, "c": 6.954, "beta": 108.6}, "sites": [["Ca", "2a", 0, 0, 0], ["Ca", "4g", 0, 0.3341, 0], ["Hf", "4h", 0, 0.1668, 0.5], ["Zr", "2d", 0, 0.5, 0.5], ["P", "4i", 0.2385, 0, 0.7224], ["P", "8j", 0.2422, 0.3322, 0.7227]], "relaxed_in": "r²SCAN", "starting_structure": "a calculated one from the Alexandria database"}, "values": {"sites": {"Ca1": {"Vzz_1e21_V_per_m2": -0.28, "asymmetry": 0.54, "Vzz_axis": "at 23° to its shortest bond (to P)", "isotope": "43Ca", "quadrupole_coupling_size_MHz": 0.276, "highest_NQR_line_MHz": 0.057}, "Ca2": {"Vzz_1e21_V_per_m2": -0.22, "asymmetry": 0.59, "Vzz_axis": "at 46° to its shortest bond (to P)", "isotope": "43Ca", "quadrupole_coupling_size_MHz": 0.221, "highest_NQR_line_MHz": 0.046}, "Hf": {"Vzz_1e21_V_per_m2": -4.31, "asymmetry": 0.01, "isotope": "177Hf", "quadrupole_coupling_size_MHz": 351, "highest_NQR_line_MHz": 75.3}, "Zr": {"Vzz_1e21_V_per_m2": -1.68, "asymmetry": 0.02, "isotope": "91Zr", "quadrupole_coupling_size_MHz": 7.16, "highest_NQR_line_MHz": 2.15}, "P1": {"Vzz_1e21_V_per_m2": -0.61, "asymmetry": 0.18}, "P2": {"Vzz_1e21_V_per_m2": -0.6, "asymmetry": 0.19}}}, "ground_state": {"method": "r²SCAN", "program": "dft", "energy_above_hull_meV_per_atom": 0, "magnetic_order": "none"}, "notes_on_the_results": {"notes": ["At Hf, Zr, P1 and P2, a coarser mesh of k-points may change the gradient by up to a quarter, or by 0.04 × 10²¹ V/m² where it is small."]}, "run_times": {"this_property": ["r²SCAN single point with electric field gradients, 2 runs (12 atoms): 15 s (448 k-points) and 23 s (768 k-points) on 16 vCPUs (AMD EPYC)."]}}